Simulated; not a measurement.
{"formula": "AgScCr2O8", "space_group": "I-4m2", "property": "surface energy and band edges", "of": {"face": "(1 1 2)", "termination": "2 O (out of 3 O), with O at 0.88 Å beneath it as cut"}, "method": {"name": "r²SCAN on a slab", "program": "dft"}, "notes": ["The cut isn't flat, but goes round some atoms.", "The cut breaks 10.5 Ag–O (2.28 to 2.53 Å) and 10.5 Sc–O (2.20 to 2.33 Å) bonds per nm², for the two new faces together.", "The slab is bare and stoichiometric. A learned potential (PET-OMat) chose its cut and starting positions, from which r²SCAN relaxed it, with its middle held."], "caution": "Some of these results are doubtful; see the notes after them.", "structure": {"cell": {"a": 6.974, "c": 6.085}, "sites": [["Ag", "2a", 0, 0, 0], ["Sc", "2c", 0, 0.5, 0.25], ["Cr", "2b", 0, 0, 0.5], ["Cr", "2d", 0, 0.5, 0.75], ["O", "8i", 0.1965, 0, 0.6505], ["O", "8i", 0.3209, 0, 0.0729]], "relaxed_in": "r²SCAN", "starting_structure": "a calculated one from the Alexandria database", "slab": {"atoms": 72, "thickness_A": 15.5, "surface_cell": {"a": 5.79, "b": 9.86, "gamma": 90.0}}}, "values": {"surface_energy_J_per_m2": null, "ionisation_energy_eV": null, "electron_affinity_eV": null}, "ground_state": {"method": "r²SCAN", "program": "dft", "energy_above_hull_meV_per_atom": 35, "magnetic_order": "none"}, "notes_on_the_results": {"notes": ["More than 3.5 Å below the face, neighbouring atoms move 0.5 Å against each other as the slab relaxes, so it may no longer be a piece of this crystal. So its figures are unreliable, and none is given as a value.", "The remaining notes are on the crystal's structure and ground state.", "At its size, the gap in r²SCAN is typically 20 to 40% too narrow, by our tests, and can be under half the real one."], "on_the_method": {"known_error": "None applies, since it gives no value."}}, "run_times": {"this_property": ["The learned potential PET-OMat, first guess at the structure, which DFT may not use (12 atoms): 9 s on 4 vCPUs (AMD EPYC).", "The learned potential PET-OMat, screening and relaxations of candidate slabs, 2 runs (at most 128 atoms): 4.4 min (1 face) and 13 min (13 faces) on 16 vCPUs (AMD EPYC).", "r²SCAN relaxation in a fixed cell, 4 runs (cell with vacuum): from 79 s (48 atoms, 12 k-points, 10 steps) to 3.0 min (120 atoms, 8 k-points, 7 steps) on 16 vCPUs (Intel Xeon), summing to 8.1 min.", "r²SCAN single point, 6 runs: from 21 s (24 atoms, 150 k-points) to 2.1 min (120 atoms, 15 k-points, cell with vacuum) on 16 vCPUs (Intel Xeon), summing to 6.2 min.", "r²SCAN single point (12 atoms, 195 k-points): 51 s on 4 vCPUs (Intel Xeon).", "r²SCAN single point with band energies, 2 runs (15 k-points, cell with vacuum): 1.9 min (72 atoms, bands at 18 k-points) and 4.4 min (120 atoms, bands at 14 k-points) on 16 vCPUs (Intel Xeon).", "r²SCAN single point with band energies (12 atoms, 5×5×5 k-mesh, bands at 1 k-point): 14 s on 4 vCPUs (Intel Xeon).", "HSE06 single point, 2 runs: 27 s (12 atoms, 5×5×5 k-mesh) and 7.0 min (72 atoms, 6 k-points, cell with vacuum) on 16 vCPUs (Intel Xeon).", "Together these used 12 vCPU-hours.", "These runs were for 2 cuts of its faces together."]}}